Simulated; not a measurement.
{"formula": "Sr2Ca2Bi2Se", "space_group": "I4/mmm", "property": "band gap under pressure", "method": {"name": "r²SCAN+rVV10, from cells of slightly less and more volume with the shape and atoms relaxed, at 0 K", "program": "dft", "known_error": "In our tests of r²SCAN on nine mostly stiff crystals without moments, the gap's dE/d ln V was on average 1.0 eV from the measured one and its dE/dP 7 meV per GPa, though a soft crystal's error per GPa can be many times that."}, "notes": ["The remaining notes are on the crystal's structure and ground state.", "The ground state's two gaps alone don't show whether spin–orbit coupling has inverted the bands.", "Without spin–orbit coupling, the gap in r²SCAN+rVV10 of a compound of Pb, Bi or Po can be far wider than the real one, as it is in PbTe and Bi₂Te₃.", "With spin–orbit coupling a gap in r²SCAN+rVV10 is usually too narrow, unless the bands are inverted, so it needn't be nearer the real one than the gap without."], "caution": "Some of these results are doubtful; see the notes after them.", "structure": {"cell": {"a": 5.328, "c": 17.425}, "sites": [["Sr", "4e", 0, 0, 0.1771], ["Ca", "4c", 0, 0.5, 0], ["Bi", "4e", 0, 0, 0.3696], ["Se", "2a", 0, 0, 0]], "relaxed_in": "r²SCAN+rVV10", "starting_structure": "a calculated one from the Alexandria database"}, "values": {"gap_slope_with_pressure_meV_per_GPa": null, "gap_slope_with_log_volume_eV": null, "least_direct_gap_slope_with_log_volume_eV": -3.04, "hydrostatic_bulk_modulus_GPa": 36.5}, "ground_state": {"method": "r²SCAN+rVV10", "program": "dft", "energy_above_hull_meV_per_atom": 77, "band_gap_eV": 0.96, "band_gap_with_spin_orbit_eV": 0.54, "magnetic_order": "none"}, "notes_on_the_results": {"notes": ["With 2% less and more volume (steps of 0.02 in ln V), and the shape and atoms relaxed, the pressure changes by +0.76 and −0.70 GPa, which is a bulk modulus of 36.5 GPa. Each 1% of volume changes a by 0.34% and c by 0.33%.", "The r²SCAN+rVV10 gap changes by +33 meV when squeezed and by −61 meV when stretched. Those make no single slope, as the bottom of the conduction bands moves to another k-point when squeezed. The squeezed side alone gives a dE/d ln V of −1.65 eV and the stretched side −3.07, and neither counts as a result.", "The least direct gap changes by +60 meV when squeezed and by −61 meV when stretched, so its dE/d ln V is −3.04 eV and its dE/dP is 83.4 meV per GPa.", "Spin–orbit coupling may invert the bands, and these values, which leave it out, could then be far off."]}, "run_times": {"this_property": ["r²SCAN+rVV10 relaxation in a fixed cell, 5 runs (7 atoms, 147 k-points): from 5 s (1 step) to 11 s (3 steps) on 16 vCPUs, summing to 38 s.", "r²SCAN+rVV10 single point with band energies, 3 runs (7 atoms, bands at 17 k-points): from 7 s to 12 s (both of those: 100 k-points) on 4 vCPUs, summing to 29 s.", "Together these used 12 vCPU-minutes."]}}